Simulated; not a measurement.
{"material": "A free film of polar orthorhombic (Pca2₁) ZrO2 with (001) faces, 2 layers of cations thick, at its crystal's own lattice, with 1 × (F⁻ added on the polarisation's positive face and O replaced by F on its negative one) in the cell", "series": ["A free film of polar orthorhombic (Pca2₁) ZrO2 with (001) faces, at its crystal's own lattice, with 1 × (F⁻ added on the polarisation's positive face and O replaced by F on its negative one) in the cell. What changes is the thickness.", "A free film of polar orthorhombic (Pca2₁) ZrO2 with (001) faces, 2 layers of cations thick, at its crystal's own lattice. What changes is what cancels the polarisation's bound charge.", "A free film of a compound in the phase polar orthorhombic (Pca2₁) with (001) faces, 2 layers of cations thick, at its crystal's own lattice, with 1 × (F⁻ added on the polarisation's positive face and O replaced by F on its negative one) in the cell. What changes is the compound."], "method": "Plane-wave PAW DFT in VASP 6.6.1, with static nuclei and a 600 eV cutoff, on a neutral periodic film of Zr4O7F2 with 14 Å of vacuum and a dipole correction. It was cut from the crystal's r²SCAN+rVV10 structure (indexed on a cell of 5.273, 5.062 and 5.085 Å at 90.0°, 90.0° and 90.0°), with a face of 5.062 × 5.273 Å at 90.0°. Energies are on a 2×2 k-mesh that is shifted off Γ. Levels are on a 2×2 one with Γ, which can miss a band's edge, and so are HSE06's energies, as differences from r²SCAN+rVV10's. One-shot HSE06 is HSE06's energy and levels on r²SCAN+rVV10's orbitals, without self-consistency. There is no vibrational energy, substrate or electrode. The learned potential PET-MAD, with an electrostatic term of ours, relaxed 768 arrangements of a face on 1 cut of the crystal, with the inside held, and then 36 whole films. It also relaxed 2 starts made from the forms that like films take at another thickness or strain, in a smaller cell or in a like compound. With steps from PET-MAD, r²SCAN+rVV10 relaxed 4 structures, and this is the lowest. The others ended +0.36, +0.36 and +0.36 eV from it. One that only DFT keeps may have little or no barrier against leaving its phase. No larger cell was searched, and no other phase unless this film or a like one fell into it. Every atom was free, with no symmetry. The other functionals' values are single points on that structure and on its crystal's. By our own marks, a film keeps its phase if at most a twentieth of its middle layers' bonds break, as few are new, and as vectors they lie within 0.35 Å of the crystal's on average. A bond that moves by over 1.2 Å counts as broken.", "known_errors": ["We have no measured energy for this sort of ending.", "The crystals' ionisation energies in HSE06, one-shot or self-consistent, against 9 from photoemission on oxides and GaN: 7% off on average (our mark is 10%), and 3 are too large in size; the changes between them are 71% off (mark 50%), and 24 of 27 go the right way. This missed our marks.", "A search with twice the effort, from another seed, found a lower form, by over 0.02 J/m², in 3 of 34 films with an ending or moved ions that keep their phase. The largest gain was 0.09 J/m², or 8% of their mean surface energy.", "The records give the forms so found, but a film with no such start may have missed as much.", "In PBEsol, Quantum ESPRESSO's energies for each area differ from VASP's by 1.1% on average, in 82 of our bare films.", "On average over the 319 of our bare ZrO2 films that had both, one-shot HSE06 differs from self-consistent HSE06 by 0.2% in the energy for each area, +0.05 eV (+0.6%) in the ionisation energy and +0.12 eV (+2.4%) in the gap."], "doubts": ["Some of these results are doubtful; see the notes after them."], "thickness_at_the_crystal's_density_nm": 0.51, "r²SCAN+rVV10_phase": "Of the 14 bonds that its middle has as cut, it has broken 0, and it has made 1 new. As vectors they lie 0.49 Å from the crystal's. The coordination there is 5.3. So it has left its phase, as it was cut.", "energies": {"about": "The film's energy over that of its crystal and the gases, for the area of its two faces, so it's their mean. The cell takes up 2 HF and gives off 1 H2O, as free molecules at 0 K.", "excess_energy_J_per_m2": {"r²SCAN+rVV10": 0.987, "r²SCAN": 0.785, "PBEsol": 0.732, "LDA": 0.896, "one-shot HSE06": 0.701, "HSE06": 0.699, "spread_as_percent_of_the_main_value": 29}, "the_compound's_usual_phase": "monoclinic (P2₁/c)", "the_film's_energy_over_that_phase's_crystal_and_the_gases_meV_per_cation": {"r²SCAN+rVV10": 857.4, "r²SCAN": 704.1, "PBEsol": 662.5, "LDA": 786.2, "one-shot HSE06": 646.7, "HSE06": 644.8}, "its_own_crystal's_part_of_that_meV_per_cation": {"r²SCAN+rVV10": 34.8, "r²SCAN": 50.0, "PBEsol": 52.3, "LDA": 40.1, "one-shot HSE06": 62.4, "HSE06": 62.7}, "energy_of_the_change_from_the_bare_film_eV": {"for": "each pair of charges", "r²SCAN+rVV10": -1.905, "r²SCAN": -1.778, "PBEsol": -1.776, "LDA": -2.179, "one-shot HSE06": -1.546, "HSE06": -1.558, "methods_agree_on_the_sign": "yes"}}, "r²SCAN+rVV10_stress": {"about": "The film's stress beyond its crystal's, as the mean of its two faces. It's positive where a face would shrink, and x is along the cell's first axis.", "excess_stress_N_per_m": {"xx": -0.21, "yy": -1.1, "xy": -0.92}}, "r²SCAN+rVV10_polarisation": {"the_crystal's_bound_charge_by_formal_charges": "0.91 e on each face of the cell (55 μC/cm²), positive on the bottom", "opposite_charge_of_the_moved_ions_e": 1}, "levels_eV": {"the_top's_vacuum_over_the_bottom's": {"r²SCAN+rVV10": -0.86, "r²SCAN": -0.87, "PBEsol": -0.81, "LDA": -0.81, "HSE06": -0.93}, "about_the_edges": "Against the vacuum beside each face. The film's own edges are its last filled and first empty levels, wherever in the film they lie.", "the_film's_own_edges": {"r²SCAN+rVV10": {"top": {"ionisation_energy": 7.9, "electron_affinity": 3.7}, "bottom": {"ionisation_energy": 8.76, "electron_affinity": 4.56}, "gap": 4.2}, "one-shot HSE06": {"top": {"ionisation_energy": 8.66, "electron_affinity": 3.29}, "bottom": {"ionisation_energy": 9.53, "electron_affinity": 4.16}, "gap": 5.37}, "HSE06": {"top": {"ionisation_energy": 8.65, "electron_affinity": 3.37}, "bottom": {"ionisation_energy": 9.59, "electron_affinity": 4.3}, "gap": 5.28}}}, "r²SCAN+rVV10_structure": {"about": "Coordinations are Hoppe's effective ones, with their weighted bond lengths. An anion's charge is Bader's, with its hydrogens'. A face's anions are those down to 1.2 Å under its outer layer of cations.", "space_group_within_0.05_A": "P1", "its_cut_leaves_two_like_faces": false, "the_crystal": {"coordination": 6.8, "bond_A": 2.148, "bader_charge_e": 2.68, "anions": ["4 O on 3 cations at 2.12 Å, -1.33 e", "4 O on 4 cations at 2.19 Å, -1.35 e"]}, "layers_of_cations_from_the_top": {"coordination": [5.8, 4.7], "bond_A": [2.096, 2.04], "bader_charge_e": [2.64, 2.62]}, "spacings_between_them_A": [2.273], "their_changes_from_the_crystal's_percent": [-10.6], "each_face's_anions_and_any_foreign_ones_inside": {"top": ["1 F on 2 cations at 2.14 Å, -0.76 e", "1 O on 2 cations at 1.97 Å, -1.20 e", "1 O on 3 cations at 2.12 Å, -1.32 e", "1 O on 4 cations at 2.23 Å, -1.36 e"], "bottom": ["1 F on 1 cation at 1.91 Å, -0.70 e", "1 O on 2 cations at 1.96 Å, -1.21 e", "1 O on 3 cations at 2.17 Å, -1.26 e", "2 O on 4 cations at 2.21 Å, -1.35 e"]}, "cell_A": [[5.062, 0.0, 0.0], [0.0, 5.273, 0.0], [0.0, 0.0, 19.5]], "fractional_positions": {"F": "0.4923 0.7899 0.6401; 0.5540 0.6404 0.3599", "O": "0.4270 0.3093 0.6287; 0.0204 0.8787 0.5715; 0.9303 0.3307 0.5398; 0.5163 0.7960 0.5083; 0.4403 0.2856 0.4960; 0.0739 0.6727 0.4489; 0.8871 0.1768 0.4088", "Zr": "0.6502 0.0687 0.5792; 0.2570 0.5561 0.5663; 0.1342 0.0322 0.4739; 0.7284 0.5026 0.4385"}}, "notes_on_the_results": {"doubts": ["This film has left the phase that it was cut from, so its values are those of what it became, and its energy for each area isn't that phase's surface energy. ", "The bare film leaves this phase, so the energy of the change from it includes that, and is only rough. "]}, "run_times": ["a crystal's r²SCAN+rVV10 relaxation in VASP, with steps from PET-MAD, 10 runs (12 to 24 atoms): 274 to 1,537 s each on 16 vCPUs (AMD EPYC, Intel Xeon).", "a search of the faces with the learned potential PET-MAD, 5 runs (12 to 13 atoms): 111 to 323 s each on 16 vCPUs (AMD EPYC, Intel Xeon).", "a film's r²SCAN+rVV10 relaxation in VASP, with steps from PET-MAD, 8 runs (12 to 13 atoms): 154 to 1,356 s each on 8 vCPUs (AMD EPYC, Intel Xeon).", "relaxations with the learned potential PET-MAD, 3 runs (12 to 13 atoms): 27 to 32 s each on 8 vCPUs (AMD EPYC, Intel Xeon).", "a film's single points in VASP, in r²SCAN+rVV10, r²SCAN, PBEsol and the LDA, with Bader's charges by critic2, 2 runs (12 to 13 atoms): 173 to 176 s each on 8 vCPUs (AMD EPYC, Intel Xeon).", "a film's one-shot HSE06 single point in VASP, after one in r²SCAN+rVV10, 2 runs (12 to 13 atoms): 103 to 114 s each on 16 vCPUs (AMD EPYC, Intel Xeon).", "a film's HSE06 single point in VASP, after one in r²SCAN+rVV10, 2 runs (12 to 13 atoms): 417 to 479 s each on 16 vCPUs (AMD EPYC).", "a crystal's single points in VASP, in r²SCAN+rVV10, r²SCAN, PBEsol and the LDA, with Bader's charges by critic2 (12 atoms): 222 s on 8 vCPUs (AMD EPYC).", "a crystal's one-shot HSE06 single point in VASP, after one in r²SCAN+rVV10, 3 runs (12 atoms): 152 to 197 s each on 8 vCPUs (AMD EPYC).", "a crystal's HSE06 single point in VASP, after one in r²SCAN+rVV10 (12 atoms): 718 s on 16 vCPUs (AMD EPYC).", "a crystal's single points in VASP, in r²SCAN+rVV10, r²SCAN, PBEsol and the LDA, with Bader's charges by critic2, 2 runs (12 atoms): 179 to 240 s each on 16 vCPUs (AMD EPYC).", "a crystal's HSE06 single point in VASP, after one in r²SCAN+rVV10, 2 runs (12 atoms): 1,148 to 1,197 s each on 32 vCPUs (AMD EPYC).", "a crystal's r²SCAN+rVV10 relaxation in VASP, with steps from PET-MAD, 2 runs (12 atoms): 330 to 446 s each on 8 vCPUs (Intel Xeon).", "a molecule's r²SCAN+rVV10 relaxation in VASP, and its single points in the other functionals, 2 runs (2 to 3 atoms): 457 to 496 s each on 16 vCPUs (AMD EPYC)."]}